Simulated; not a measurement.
{"series": "Ni adatoms on TiN(111), with different endings", "what_changes": "the surface's ending", "about": "These values are gathered from the members' own records, and the series may have further members that aren't given here. A pair of members is compared in the methods that have both. The methods disagree on it if two put it in opposite orders, each by more than any stated margin, and it's otherwise too close to tell if one is within that margin. Signs are counted likewise. A percentage is null where the mean size is within the margin. Agreement between methods doesn't show that they're right.", "quantities": [{"quantity": "adsorption energy, in eV", "methods_and_checks": ["Plane-wave PAW in the DFT code. Sites and paths were searched on a learned potential that was corrected to each member's first method, and were converged in every semilocal one, while any hybrid's values are single points. An adsorption energy is from the clean slab and the free atom, and is negative where the atom binds. Against 26 measured adsorption energies of metal atoms, nearly all on metals, r²SCAN+rVV10's median error is 26% (0.53 eV; always guessing the measured median gives 15%), and it binds too strongly in 21. That misses our mark of 10%."], "members": [{"member": "TiN(111), with a full layer of F in the places of the next N", "note": "Its own record lists a doubt, and the adatom is only metastable on the surface. A rearranged structure has an adsorption energy of -1.62 eV in r²SCAN+rVV10.", "r²SCAN+rVV10": -1.222, "rev-vdW-DF2": -1.486, "RPBE": -0.817}, {"member": "TiN(111), with a full layer of NH in the places of the next N", "note": "Its own record lists a doubt. The search's lowest site opens no bond of the surface's caps. A separate start, with the atom inside one of the surface's bonds to H, ended with one N–H bond open, 0.05 eV higher in r²SCAN+rVV10. That is only a local minimum, and other such structures, which can be far lower, weren't sought.", "r²SCAN+rVV10": -2.965, "rev-vdW-DF2": -3.298, "RPBE": -2.317}, {"member": "TiN(111), with a full layer of O in the places of the next N", "note": "Its own record lists a doubt.", "r²SCAN+rVV10": -2.515, "rev-vdW-DF2": -2.827, "RPBE": -1.913}, {"member": "bare TiN(111), ending in Ti", "note": "Its own record lists a doubt.", "rev-vdW-DF2": -4.839, "r²SCAN+rVV10": -4.5, "RPBE": -4.151}], "agreement": {"margin": 0.02, "all methods": {"on_each_member's_sign": {"agree": 4, "disagree": 0}, "on_each_pair's_order": {"agree": 6, "disagree": 0}}, "rev-vdW-DF2 against r²SCAN+rVV10": {"on_each_member's_sign": {"agree": 4, "disagree": 0}, "on_each_pair's_order": {"agree": 6, "disagree": 0}, "mean_difference": -0.312, "mean_absolute_difference_as_percent_of_the_mean_size": 11.1, "mean_absolute_difference_in_changes_between_members_as_percent_of_their_mean_size": 2.4}, "RPBE against r²SCAN+rVV10": {"on_each_member's_sign": {"agree": 4, "disagree": 0}, "on_each_pair's_order": {"agree": 6, "disagree": 0}, "mean_difference": 0.501, "mean_absolute_difference_as_percent_of_the_mean_size": 17.9, "mean_absolute_difference_in_changes_between_members_as_percent_of_their_mean_size": 10.6}}}, {"quantity": "barrier for hopping, in the easiest direction, in eV", "methods_and_checks": ["Plane-wave PAW in the DFT code. Sites and paths were searched on a learned potential that was corrected to each member's first method, and were converged in every semilocal one, while any hybrid's values are single points. A barrier for hopping is the highest saddle on the lowest route that was found from the adatom's lowest site to a copy of it, less that site's energy. On flat faces, mostly of metals, r²SCAN+rVV10's barriers have a median error of 26% against 87 measurements, which misses our mark of 20%. Only 9 of them weren't on metals."], "members": [{"member": "TiN(111), with a full layer of NH in the places of the next N", "note": "Its own record lists a doubt. The search's lowest site opens no bond of the surface's caps. A separate start, with the atom inside one of the surface's bonds to H, ended with one N–H bond open, 0.05 eV higher in r²SCAN+rVV10. That is only a local minimum, and other such structures, which can be far lower, weren't sought.", "r²SCAN+rVV10": 1.127, "rev-vdW-DF2": 1.209, "RPBE": 1.076}, {"member": "TiN(111), with a full layer of O in the places of the next N", "note": "Its own record lists a doubt.", "r²SCAN+rVV10": 0.253, "rev-vdW-DF2": 0.463, "RPBE": 0.282}, {"member": "bare TiN(111), ending in Ti", "note": "Its own record lists a doubt.", "rev-vdW-DF2": 0.165, "r²SCAN+rVV10": 0.138, "RPBE": 0.134}], "agreement": {"margin": 0.02, "all methods": {"on_each_member's_sign": {"agree": 3, "disagree": 0}, "on_each_pair's_order": {"agree": 3, "disagree": 0}}, "rev-vdW-DF2 against r²SCAN+rVV10": {"on_each_member's_sign": {"agree": 3, "disagree": 0}, "on_each_pair's_order": {"agree": 3, "disagree": 0}, "mean_difference": 0.106, "mean_absolute_difference_as_percent_of_the_mean_size": 21.0, "mean_absolute_difference_in_changes_between_members_as_percent_of_their_mean_size": 18.5}, "RPBE against r²SCAN+rVV10": {"on_each_member's_sign": {"agree": 3, "disagree": 0}, "on_each_pair's_order": {"agree": 3, "disagree": 0}, "mean_difference": -0.00867, "mean_absolute_difference_as_percent_of_the_mean_size": 5.5, "mean_absolute_difference_in_changes_between_members_as_percent_of_their_mean_size": 8.1}}}]}